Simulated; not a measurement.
{"formula": "Li5Cu3O6", "space_group": "P1", "property": "refractive index and optical absorption", "method": {"name": "r²SCAN by independent particles, moved to HSE06's gap, without excitons, local fields, phonons or spin–orbit coupling", "program": "dft", "known_error": "We have no test on magnets, and in our tests on 54 other crystals with direct gaps over 1.2 eV, it missed the refractive index measured below the gap by 3% on average."}, "notes": ["HSE06 can hold up moments and open a false gap in a compound of more than divalent copper that is really a metal.", "The onsets share the error of HSE06's gap. In our tests on nine magnetic oxides of copper, HSE06's gap was always wider than the measured one, by 1.4 eV on average.", "The remaining notes are on the crystal's structure and ground state.", "r²SCAN can choose the wrong magnetic order, or give one to a crystal that really has none."], "caution": "Some of these results are doubtful; see the notes after them.", "values": {"refractive_index_at_long_wavelengths": 2.2, "electronic_permittivity": 5.01, "refractive_index_at_589_nm": 2.89, "refractive_index_at_589_nm_by_polarisation": {"at 39° from a": 1.78, "at 24° from b": 2.48, "at 48° from c": 4.41}, "birefringence_at_long_wavelengths": 1.042, "birefringence_at_589_nm": 2.627, "abbe_number": null, "onset_of_direct_absorption_at_1_per_μm_eV": 2.0, "onset_above_band_gap_eV": 0.19, "onset_of_direct_absorption_at_10_per_μm_eV": 2.03, "direct_absorption_at_589_nm_per_μm": 24, "efficiency_of_an_ideal_solar_cell_0.5_μm_thick_by_direct_absorption_percent": 19.6}, "structure": {"cell": {"a": 4.703, "b": 5.221, "c": 6.49, "alpha": 66.99, "beta": 79.66, "gamma": 83.37}, "sites": [["Li", "1a", 0, 0, 0], ["Li", "1a", 0.135, 0.4532, 0.6877], ["Li", "1a", 0.4536, 0.0607, 0.0826], ["Li", "1a", 0.6328, 0.3314, 0.6754], ["Li", "1a", 0.7885, 0.755, 0.3844], ["Cu", "1a", 0.2133, 0.0406, 0.535], ["Cu", "1a", 0.5641, 0.7219, 0.8588], ["Cu", "1a", 0.8853, 0.3804, 0.1964], ["O", "1a", 0.0783, 0.038, 0.271], ["O", "1a", 0.3415, 0.0754, 0.7926], ["O", "1a", 0.4416, 0.6996, 0.6055], ["O", "1a", 0.7165, 0.7359, 0.1075], ["O", "1a", 0.7765, 0.3573, 0.9416], ["O", "1a", 0.9698, 0.3805, 0.4627]], "relaxed_in": "r²SCAN", "starting_structure": "a calculated one from the Materials Project"}, "ground_state": {"method": "r²SCAN", "program": "dft", "energy_above_hull_meV_per_atom": 19, "magnetic_order": "antiferromagnetic"}, "notes_on_the_results": {"notes": ["Every transition is moved up by 1.50 eV, which makes the least direct gap 2.00 eV, as in HSE06. The band gap in HSE06 is 1.81 eV, and without phonons nothing is absorbed between the two.", "The transition across r²SCAN's least direct gap is weak: its Kane energy 2|p|²/m is 0.05 eV, as a mean over polarisations. No transition at that point up to 3.0 eV higher has a mean Kane energy of 1 eV. But absorption is strong just above that gap, so the transition across the least direct gap doesn't describe the edge.", "The polarisations' onsets lie close together: their spread, from where one reaches 1 per μm to where all do, is 0.06 eV.", "Up to 9 eV, the mean ε₂, smoothed by 0.1 eV, has peaks of 9.2 at 2.2 eV, 1.6 at 3.4 eV, 4.4 at 4.7 eV and 5.1 at 7.5 eV.", "Light of 589 nm lies above the direct gap, so the index there is the real part of a complex one, which we haven't tested and which can change fast with the wavelength. The mean index doesn't rise from 656 nm to 486, where it is 2.80 and 1.31, so it has no Abbe number.", "The mean indices, the absorption, its onsets and the efficiency are from n and k averaged over the three principal polarisations, whose permittivities are the eigenvalues of the complex tensor. The electronic permittivity is the mean of those eigenvalues in the static limit, and so needn't be the mean index squared. At 589 nm the three polarisations have indices of 1.78, 2.48 and 4.42, and coefficients 4πk/λ of 1.1, 0.99 and 70 per μm. Where the polarisations differ much, a real film or powder can be far from their mean, depending on its grains' size and orientation.", "Sunlight (AM1.5G) offers 19.4 mA/cm² above the band gap of 1.81 eV, of which a film 500 nm thick on a mirror, with no reflection at its front, absorbs 14.2 by direct transitions. With only the radiative loss of a perfect absorber with that gap, a film's efficiency would be 19.6%. That is as uncertain as the absorption near the edge.", "The shift exceeds the gap that it corrects, so the strength of the absorption near the edge is uncertain. Where that absorption is strong, the index is uncertain too, even at long wavelengths. In a magnet one shift for all transitions is crude, and those within an ion's own shell, which colour many such crystals, are missing.", "The remaining notes are on the crystal's structure and ground state.", "Without a U, the gap in r²SCAN of a compound with moments on an open d shell can be several times too narrow."]}, "run_times": {"this_property": ["HSE06 single point with band energies (28 atoms, 30 k-points, bands at 11 k-points, spin-polarised): 1.7 min on 16 vCPUs (Intel Xeon).", "r²SCAN single point with independent-particle optics (28 atoms, 360 k-points, 180-point k-mesh for the optics, 178 bands, k·p interpolation between the k-points, spin-polarised): 1.9 min on 16 vCPUs (AMD EPYC).", "r²SCAN single point with independent-particle optics (28 atoms, 360 k-points, 1 k-point for the optics, 32 empty bands, spin-polarised): 2.1 min on 16 vCPUs (AMD EPYC).", "Together these used 92 vCPU-minutes."]}}